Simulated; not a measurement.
{"formula": "Ba2GeSb4S10", "space_group": "P4_2/mbc", "property": "point defect", "of": {"defect": "Te on Sb's site", "site": ["Sb", "8h", 0.1309, 0.4126, 0]}, "method": {"name": "HSE06 supercell at one k-point, with the atoms held where r²SCAN+rVV10 left them after a search in PBEsol, and corrected for its size", "program": "VASP 6.6.1, with our DFT code for the band gap and the permittivities, and pydefect 0.10.1 for the correction"}, "notes": ["VASP then ran HSE06 on four of the defect's structures and on the perfect cell, with the atoms held. Those are the states that were stable in r²SCAN or might become so, and the hybrid hasn't tested any other charge. The valence-band top is the perfect cell's highest level, moved by r²SCAN's step from its k-point to the true top, and the gap of 1.9 eV is HSE06's by our DFT code. These values leave out spin–orbit coupling, which hardly changes the ground state's gap.", "Only the nearest neighbours are listed, so longer bonds may be left out.", "The remaining notes are on the crystal's structure and ground state.", "The gap in r²SCAN+rVV10 is typically 20 to 30% too narrow, by our tests."], "caution": "Some of these results are doubtful; see the notes after them.", "structure": {"cell": {"a": 11.393, "c": 13.569}, "sites": [["Ba", "8g", 0.2334, 0.7334, 0.25], ["Ge", "4b", 0, 0, 0.25], ["Sb", "8h", 0.039, 0.845, 0], ["Sb", "8h", 0.1309, 0.4126, 0], ["S", "8h", 0.2306, 0.7437, 0], ["S", "16i", 0.0192, 0.1531, 0.3492], ["S", "16i", 0.021, 0.3185, 0.1335]], "relaxed_in": "r²SCAN+rVV10", "starting_structure": "a measured one from the Crystallography Open Database"}, "values": {"host_band_gap_eV": 1.85, "stable_charges": [1, -1], "transition_levels": [{"charges": "+1/-1", "above_valence_band_eV": 1.07, "below_conduction_band_eV": 0.78}]}, "ground_state": {"method": "r²SCAN+rVV10", "program": "our DFT code", "energy_above_hull_meV_per_atom": 0, "magnetic_order": "none"}, "notes_on_the_results": {"notes": ["Charges from +1 to −1 were calculated, in a supercell of 68 atoms whose images lie 11.4 Å apart. There, at one mean-value k-point, away from Γ, VASP relaxed ten defect structures with PBEsol, and then, with r²SCAN+rVV10, the best at each charge that the defect held. A relaxation stops, often at its first step in the second functional, once it is predicted to gain under 4 meV more in the first or 8 meV in the second, and that gain is counted. One that runs out of steps may have up to 50 meV left. The size correction (after Kumagai and Oba) uses a static permittivity of 18 to 26 by axis. Of two sites it is on the one that is lowest at a charge of +1, by 0.07 eV in PBEsol. Its other charges were started only there, and on another site its levels may differ.", "As the Fermi level rises through the gap, the defect's charge goes from +1 to −1. (+1/−1) lies 1.07 eV above the valence-band top and 0.78 eV below the conduction-band bottom. It takes more than one electron at once (negative U), and there the charge 0 lies 0.13 eV higher.", "Counting from the valence-band top, the study from r²SCAN+rVV10's energies, in the same gap, has (+1/−1) at 1.03 eV.", "At a charge of +1, it has 3 S at 2.36 to 2.43 Å, where Sb had 3 S at 2.45 to 2.49 Å. At a charge of −1, it has 2 S at 2.43 Å and 1 Sb at 2.94 Å, where Sb had 3 S at 2.45 to 2.49 Å (of which 1 S is now 3.30 Å away), and lies 0.6 Å off the site."], "on_the_method": {"known_error": "Twenty donors' levels were 0.13 eV from measured ones on average, but the eight deeper than 0.1 eV were 0.3 off and the worst 1.2."}}, "run_times": {"this_property": ["Our DFT code, r²SCAN single point, 2 runs (68 atoms): 13 s (8 k-points) and 27 s (36 k-points) on 16 vCPUs (AMD EPYC).", "Our DFT code, r²SCAN single point with band energies, 3 runs (68 atoms): from 19 s (8 k-points, bands at 3 k-points) to 44 s (8 k-points, bands at 21 k-points) on 16 vCPUs (AMD EPYC), summing to 94 s.", "Our DFT code, HSE06 single point (68 atoms, 2 k-points): 6.5 min on 32 vCPUs (AMD EPYC).", "Our DFT code, r²SCAN DFPT Γ-point phonons, permittivity and Born charges with their ground state (68 atoms, 3×3×3 k-mesh, further k-points of its own for the field's response): 12 min on 16 vCPUs (AMD EPYC).", "pydefect, finite-size charge corrections, 17 runs: 2 to 3 s each on 4 vCPUs, summing to 39 s.", "Its runs, timed or not, include those on the perfect crystal, and the semilocal search for the defect's structures."]}}